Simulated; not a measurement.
{"formula": "Ba6Al4(B6O13)(B6O14)(BO3)2", "space_group": "P-1", "property": "the band gap in LAK, TASK, mTASK or HLE17, semilocal stand-ins for a hybrid", "method": {"name": "a meta-GGA made for gaps, starting from the crystal as relaxed in r²SCAN", "program": "VASP 6.6.1", "settings": {"functional": "TASK"}, "run_in": "TASK", "in_general": "Each meta-GGA is self-consistent on the ground state's structure and magnetic order, without spin–orbit coupling. Against measured gaps, our mean signed errors for s–p semiconductors and for insulators over 4.5 eV were: TASK +0.1 and −0.5 eV, mTASK +0.4 and +0.5, LAK −0.2 and −2.4, HLE17 −0.3 and −1.7, and r²SCAN −0.6 and −2.5. All were low for oxides with empty d shells, and TASK averaged −0.7 in oxides and fluorides. VASP gives the levels, and our own scripts find the band edges. Any check in GPAW calls Libxc through a wrapper of our own for LAK and HLE17, and makes some of its PAW files afresh."}, "structure": {"cell": {"a": 7.025, "b": 13.926, "c": 14.756, "alpha": 86.63, "beta": 89.01, "gamma": 83.52}, "sites": [["Ba", "2i", 0.0434, 0.1458, 0.243], ["Ba", "2i", 0.0521, 0.6397, 0.242], ["Ba", "2i", 0.2097, 0.9046, 0.4536], ["Ba", "2i", 0.2162, 0.4083, 0.4529], ["Ba", "2i", 0.4271, 0.8863, 0.1751], ["Ba", "2i", 0.438, 0.3908, 0.1716], ["Al", "2i", 0.0503, 0.5923, 0.9662], ["Al", "2i", 0.0616, 0.1788, 0.9576], ["Al", "2i", 0.281, 0.6422, 0.627], ["Al", "2i", 0.288, 0.1408, 0.6279], ["B", "2i", -0.0019, 0.6094, 0.7705], ["B", "2i", 0.0096, 0.1152, 0.7738], ["B", "2i", 0.1562, 0.6714, 0.4452], ["B", "2i", 0.16, 0.1696, 0.447], ["B", "2i", 0.2302, 0.3666, 0.9333], ["B", "2i", 0.2541, 0.862, 0.9246], ["B", "2i", 0.4139, 0.4459, 0.6482], ["B", "2i", 0.4189, 0.1178, 0.0348], ["B", "2i", 0.4252, 0.6256, 0.0351], ["B", "2i", 0.4273, 0.9446, 0.6485], ["B", "2i", 0.4288, 0.7238, 0.3392], ["B", "2i", 0.429, 0.227, 0.339], ["B", "2i", 0.4746, 0.373, 0.8033], ["B", "2i", 0.4972, 0.1267, 0.1995], ["O", "2i", 0.0463, 0.3658, 0.1408], ["O", "2i", 0.0475, 0.8447, 0.143], ["O", "2i", 0.07, 0.8566, 0.947], ["O", "2i", 0.0699, 0.5941, 0.4249], ["O", "2i", 0.0786, 0.0921, 0.4226], ["O", "2i", 0.0797, 0.303, 0.9643], ["O", "2i", 0.0938, 0.9489, 0.2615], ["O", "2i", 0.1087, 0.4495, 0.2709], ["O", "2i", 0.117, 0.4607, 0.9501], ["O", "2i", 0.1441, 0.655, 0.7269], ["O", "2i", 0.1655, 0.1519, 0.7315], ["O", "2i", 0.1634, 0.1963, 0.5356], ["O", "2i", 0.1719, 0.7016, 0.5319], ["O", "2i", 0.227, 0.729, 0.3738], ["O", "2i", 0.2337, 0.2309, 0.3798], ["O", "2i", 0.2873, 0.6253, 0.9725], ["O", "2i", 0.2947, 0.1172, 0.9662], ["O", "2i", 0.2919, 0.3504, 0.8413], ["O", "2i", 0.3101, 0.8588, 0.8356], ["O", "2i", 0.3425, 0.5225, 0.593], ["O", "2i", 0.3514, 0.0209, 0.5947], ["O", "2i", 0.3724, 0.1033, 0.1245], ["O", "2i", 0.3953, 0.5989, 0.1253], ["O", "2i", 0.3912, 0.8717, 0.9898], ["O", "2i", 0.3981, 0.3504, 0.9942], ["O", "2i", 0.4062, 0.2103, 0.2412], ["O", "2i", 0.4203, 0.707, 0.2416], ["O", "2i", 0.4436, 0.8539, 0.6162], ["O", "2i", 0.4511, 0.3569, 0.6123], ["O", "2i", 0.4465, 0.4587, 0.7379], ["O", "2i", 0.4863, 0.9581, 0.7353], ["O", "2i", 0.495, 0.8162, 0.3526], ["O", "2i", 0.4997, 0.6816, 0.6516]], "relaxed_in": "r²SCAN", "starting_structure": "a measured one from the Crystallography Open Database"}, "values": {"band_gap_in_TASK_in_eV": 7.27, "excess_of_the_least_direct_gap_over_the_band_gap_in_TASK_in_eV": 0}, "notes_on_the_results": {"notes": ["Band gap in TASK, by VASP, on the structure that r²SCAN gave: 7.27 eV, direct, at Γ.", "Band gap in r²SCAN itself, by our DFT code in the ground state: 5.14 eV, direct, at Γ."]}, "run_times": {"this_calculation": ["VASP, TASK ground state and band-edge search (114 atoms, 8 k-points): 70 min on 60 vCPUs (Intel Xeon)."]}}